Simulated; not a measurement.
{"formula": "FeCr2O4", "space_group": "I4_1/amd", "property": "lattice thermal conductivity", "of": {"temperature_K": 300}, "method": {"name": "the phonons' Boltzmann equation with three-phonon, four-phonon and isotope scattering but none by spins, and wave-like tunnelling between branches, on forces from r²SCAN+U", "program": "The DFT code, phono3py 4.13 and FourPhonon 1.3, with our own scripts for the force constants", "known_error": "In our test of r²SCAN near 300 K on 44 crystals that are bonded in three dimensions, it lay typically 13% above single crystals' measured values and 50% above polycrystals', and one in ten was off by a factor of 2. None of those was a metal or a magnet, or held hydrogen."}, "notes": ["The crystal is taken as perfectly ordered, and any mixing of its elements on one kind of site, as in a solid solution, would usually lower the conductivity, and greatly if their masses differ widely.", "The conductivity is a mean over directions, for the perfect lattice as it is at 0 K, whether or not that survives to this temperature.", "The force constants were fitted to the forces in 72 randomly displaced supercells, with Born charges found by perturbation theory with PBEsol+U, on the crystal as relaxed in that, with a U of 2.8 eV on Cr and 3.5 eV on Fe.", "The forces are those of the ferrimagnetic state that was calculated, at 0 K. Heat that the spins carry is left out, and so is their scattering of phonons. That scattering would lower the lattice's part, above all where the spins are disordered. In our test at 300 K, MnF₂, MnO and MnTe, and NiO and Fe₂O₃ with a U, came out at 0.7 to 1.4 times their measured conductivities, but Cr₂O₃ at 3.4 times.", "The strongest bonds set the cubic forces' share, which says little of a loosely held atom.", "The carriers' medians are weighted by the heat that each mode carries, and that of the free path needn't be the product of the other two. These medians follow whichever modes still carry the heat, so more scattering can raise them.", "Branches are counted from the lowest at each wavevector.", "The phonons' mesh has 490 wavevectors, and a listed mode's share of the heat is that of all its equivalent wavevectors together. The modes nearest Γ also stand for the longer waves that the mesh misses, so their shares, and those of the lowest frequencies, depend on the mesh.", "Tunnelling between branches is in the conductivity, and is left out of the shares of the heat and of the medians.", "The grains' walls are taken to scatter every phonon. The values by axis within one grain have the bulk crystal's tunnelling.", "The heat capacity and the diffusivity too are the vibrations' alone.", "Wavevectors q are in the reciprocal axes of the conventional cell.", "The remaining notes are on the crystal's structure and ground state.", "In our tests on oxides, the gap in r²SCAN with a U missed measured ones by 0.5 eV on average, and was about as often too wide as too narrow.", "r²SCAN+U can choose the wrong magnetic order, or give one to a crystal that really has none.", "With a U, an order of the d orbitals can distort a crystal far more than it really does."], "caution": "The crystal's structure or ground state is in some doubt; see the notes after the results.", "values": {"conductivity_W_per_m_K": 19, "conductivity_by_axis_W_per_m_K": {"a": 19, "b": 19, "c": 19}, "isotopically_pure_conductivity_W_per_m_K": 19, "conductivity_in_100_nm_grains_W_per_m_K": 9.8, "conductivity_by_axis_within_one_100_nm_grain_W_per_m_K": {"a": 9.9, "b": 9.9, "c": 9.5}, "frequency_below_which_heat_is_carried_in_100_nm_grains_cm-1": {"50%": 125, "90%": 303}, "percent_of_heat_by_the_lowest_three_branches_in_100_nm_grains": 53, "lattice_thermal_diffusivity_mm2_per_s": 6.6, "isochoric_heat_capacity_MJ_per_m3_K": 2.88, "heat_carriers": {"median_free_path_nm": 100, "median_speed_km_per_s": 3.8, "median_lifetime_ps": 20, "percent_of_heat_capacity_that_carries_half_the_heat": 0.67}, "frequency_below_which_heat_is_carried_cm-1": {"50%": 73, "90%": 255}, "percent_of_heat_by_frequency_cm-1": {"0 to 50": 27, "50 to 100": 40, "100 to 150": 10, "150 to 200": 5, "200 to 250": 8, "250 to 300": 6, "300 to 350": 2, "over 350": 3}, "percent_of_heat_by_branch": {"1": 20, "2": 34, "3": 21, "4": 1, "5": 1, "6": 1, "7 to 42": 22}, "modes_that_carry_the_most_heat": [{"branch": 3, "at": "q = (1/7, 0, 0)", "equivalent_wavevectors": 4, "frequency_cm-1": 62, "speed_km_per_s": 7.5, "lifetime_ps": 59, "percent_of_heat": 7.6}, {"branch": 2, "at": "q = (1/7, 0, 0)", "equivalent_wavevectors": 4, "frequency_cm-1": 34, "speed_km_per_s": 4.2, "lifetime_ps": 150, "percent_of_heat": 6.2}, {"branch": 3, "at": "q = (1/7, 0, 1/5)", "equivalent_wavevectors": 8, "frequency_cm-1": 88, "speed_km_per_s": 7.3, "lifetime_ps": 18, "percent_of_heat": 3.8}, {"branch": 2, "at": "q = (1/7, 1/7, 0)", "equivalent_wavevectors": 4, "frequency_cm-1": 50, "speed_km_per_s": 4.2, "lifetime_ps": 100, "percent_of_heat": 3.5}, {"branch": 1, "at": "q = (0, 0, 1/5)", "equivalent_wavevectors": 2, "frequency_cm-1": 33, "speed_km_per_s": 4.1, "lifetime_ps": 170, "percent_of_heat": 3.2}, {"branch": 2, "at": "q = (0, 0, 1/5)", "equivalent_wavevectors": 2, "frequency_cm-1": 33, "speed_km_per_s": 4.1, "lifetime_ps": 170, "percent_of_heat": 3.2}, {"branch": 2, "at": "q = (1/7, 0, 1/5)", "equivalent_wavevectors": 8, "frequency_cm-1": 42, "speed_km_per_s": 3.6, "lifetime_ps": 66, "percent_of_heat": 3.2}, {"branch": 2, "at": "q = (1/7, 1/7, 1/5)", "equivalent_wavevectors": 8, "frequency_cm-1": 59, "speed_km_per_s": 4.1, "lifetime_ps": 52, "percent_of_heat": 3.0}], "heat_capacity_weighted_anharmonic_linewidth_percent_of_frequency": 0.91, "cubic_forces_at_classical_thermal_displacements_percent_of_harmonic": 15, "four_phonon_percent_of_heat_carrying_phonons_scattering": 9, "tunnelling_percent_of_conductivity": 3}, "measured": ["Measured on FeCr2O4 (chromite, Fd-3m): thermal conductivity 2.52 W/(m K) (polycrystal, 298 K).", "Measured on FeCr2O4 (chromite, Fd-3m): thermal conductivity 2.4 W/(m K) (298 K, average of literature measurements, mostly 20-35 C)."], "structure": {"origin_choice": 2, "cell": {"a": 5.895, "c": 8.522}, "sites": [["Fe", "4a", 0, 0.75, 0.125], ["Cr", "8d", 0, 0, 0.5], ["O", "16h", 0, 0.0228, 0.2658]], "relaxed_in": "r²SCAN+U (U = 2.5 eV on Fe and 1 eV on Cr)", "starting_structure": "a measured one from the Crystallography Open Database"}, "ground_state": {"method": "r²SCAN+U", "program": "dft", "energy_above_hull_meV_per_atom": 0, "magnetic_order": "ferrimagnetic"}, "notes_on_the_results": {"notes": ["The conductivity would be 11% higher without four-phonon scattering, and unchanged in the relaxation-time approximation.", "Our own correction for the longest sound waves, which phono3py's mesh samples poorly, gives 17% of the conductivity.", "Tunnelling isn't calculated again for the mean values without four-phonon scattering, with one isotope of each element and in grains, but is held at 0.48 W/(m K).", "By the fitted force constants, the lowest optical mode at Γ is 153 cm⁻¹, moving the atoms mostly perpendicular to c, with 65% of its kinetic energy on Fe, 19% on Cr and 16% on O; and the lowest mode of the waves that double the cell, at q = (1/2, 0, 1/2), is 86 cm⁻¹, moving the atoms mostly perpendicular to c, with 43% of its kinetic energy on Cr, 33% on Fe and 24% on O.", "A separate calculation of its harmonic spectrum, by frozen waves, found no imaginary mode at its own wavevectors.", "The remaining notes are on the crystal's structure and ground state.", "The crystal's relaxation began in space group Fd-3m with 14 atoms in the primitive cell, and didn't keep that symmetry.", "Learned potentials relaxed some other structures of this formula and put them higher, and DFT didn't calculate them, so one may still be lower.", "The lowest calculated mixture of competing phases rests on the fitted energy of Fe, with which that metal's compounds are usually off by 0.1 eV for each of its atoms, and seldom by over 0.3. Alloys and other metal-rich compounds of Fe are left out in r²SCAN+U, and one of them might lower the mixture."]}, "run_times": {"this_property": ["Drawing of randomly displaced supercells: 2 s on 4 vCPUs (Intel Xeon).", "r²SCAN+U single point, 72 runs (spin-polarised): from 18 s (56 atoms, 4 k-points) to 2.3 min (70 atoms, 2×2×2 k-mesh) on 16 vCPUs (AMD EPYC), summing to 57 min.", "r²SCAN+U single point, 4 runs (42 atoms, spin-polarised): from 24 s (4 k-points) to 54 s (6 k-points) on 4 vCPUs (AMD EPYC), summing to 2.5 min.", "PBEsol+U single point, 4 runs (14 atoms, 75 k-points, spin-polarised): from 5 s (light settings) to 8 s on 4 vCPUs (AMD EPYC), summing to 26 s.", "PBEsol+U search for the lowest filling of the orbitals, 2 runs (14 atoms, 16 k-points, spin-polarised, light settings): 3 to 11 s each on 4 vCPUs (AMD EPYC).", "PBEsol+U relaxation (14 atoms, 75 k-points, spin-polarised, 6 steps): 10 s on 4 vCPUs (AMD EPYC).", "PBEsol+U relaxation (14 atoms, 245 k-points, spin-polarised, 2 steps): 9 s on 16 vCPUs (AMD EPYC).", "PBEsol+U single point with band energies, 4 runs (14 atoms, 245 k-points, spin-polarised): from 7 s (bands at 7 k-points) to 15 s (bands at 61 k-points) on 4 vCPUs (AMD EPYC), summing to 42 s.", "PBEsol+U DFPT permittivity and Born charges with their ground state (14 atoms, 5×5×5 k-mesh, spin-polarised): 2.2 min on 16 vCPUs (AMD EPYC).", "phono3py and FourPhonon, phonon Boltzmann transport with three-phonon scattering and randomly sampled four-phonon processes, after a fit of force constants to given forces (14 atoms, 490 three-phonon q-points): 3.0 min on 16 vCPUs (Intel Xeon).", "Together these used 17 vCPU-hours."]}}